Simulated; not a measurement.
{"formula": "NiSe", "space_group": "P6_3/mmc", "property": "shifts of the vibrations at Γ with pressure", "method": {"name": "harmonic modes at Γ, from force constants by displacements in r²SCAN, in cells with 1% less and more volume, with the shape and atoms relaxed, in the same magnetic order", "program": "The DFT code, with our own scripts for the modes and their slopes", "known_error": "We haven't tested a magnet's slopes against measurement, but in 14 insulators without moments, half of 62 measured slopes, all under 10 cm⁻¹ per GPa, were met within 0.4."}, "notes": ["A Grüneisen parameter is −d ln ν/d ln V, and a slope is that times the frequency over the bulk modulus, both at zero pressure and 0 K.", "In our tests, two codes' Grüneisen parameters differed by up to 0.15 for lines above 170 cm⁻¹, and mostly by up to 0.4 for those from 90 to 150, and none under 90 was compared. For a line near 90 cm⁻¹ that pressure softens fast, they were −5.9 and −4.4.", "Polar modes are taken at their transverse frequencies.", "The remaining notes are on the crystal's structure and ground state.", "r²SCAN's large moments can open a gap in a chalcogenide or pnictide of Fe, Co or Ni that is really a metal, as FeSe is, though a real gap may also be over twice as wide.", "r²SCAN can choose the wrong magnetic order, or give one to a crystal that really has none."], "values": {"highest_mode_slope_cm-1_per_GPa": 4.0, "highest_mode_gruneisen_parameter": 1.81, "least_gruneisen_parameter_of_modes_from_50_cm-1": 1.37, "modes": [{"frequency_cm-1": 121, "symmetry": "E2u", "allowed_in": "neither Raman nor infrared", "gruneisen_parameter": 2.1, "slope_cm-1_per_GPa": 2.7, "kinetic_energy_and_motion": "Ni 100%"}, {"frequency_cm-1": 165, "symmetry": "E2g", "allowed_in": "Raman", "gruneisen_parameter": 1.6, "slope_cm-1_per_GPa": 2.8, "kinetic_energy_and_motion": "Se 100%"}, {"frequency_cm-1": 171, "symmetry": "A2u", "allowed_in": "infrared", "gruneisen_parameter": 2.3, "slope_cm-1_per_GPa": 4.1, "kinetic_energy_and_motion": "Ni 57%, Se 43%; stretches Ni–Se"}, {"frequency_cm-1": 189, "symmetry": "B1g", "allowed_in": "neither Raman nor infrared", "gruneisen_parameter": 1.37, "slope_cm-1_per_GPa": 2.7, "kinetic_energy_and_motion": "Se 100%"}, {"frequency_cm-1": 202, "symmetry": "E1u", "allowed_in": "infrared", "gruneisen_parameter": 1.78, "slope_cm-1_per_GPa": 3.8, "kinetic_energy_and_motion": "Ni 57%, Se 43%; stretches Ni–Se"}, {"frequency_cm-1": 208, "symmetry": "B2u", "allowed_in": "neither Raman nor infrared", "gruneisen_parameter": 1.81, "slope_cm-1_per_GPa": 4.0, "kinetic_energy_and_motion": "Ni 100%"}], "bulk_modulus_GPa": 95, "percent_change_of_axes_for_1_percent_of_volume": {"a": 0.28, "c": 0.45}}, "structure": {"cell": {"a": 3.681, "c": 5.502}, "sites": [["Ni", "2a", 0, 0, 0], ["Se", "2c", "1/3", "2/3", 0.25]], "relaxed_in": "r²SCAN", "starting_structure": "a measured one from the Crystallography Open Database"}, "ground_state": {"method": "r²SCAN", "program": "dft", "energy_above_hull_meV_per_atom": 0, "magnetic_order": "antiferromagnetic"}, "notes_on_the_results": {"notes": ["A separate calculation of its harmonic spectrum, by frozen waves, found no imaginary mode at its own wavevectors."]}, "run_times": {"this_property": ["r²SCAN relaxation in a fixed cell, 5 runs (4 atoms, 700 k-points, spin-polarised, 1 step): 12 to 13 s each on 4 vCPUs (AMD EPYC), summing to 63 s.", "r²SCAN finite-difference Γ-point phonons with their ground state, 3 runs (4 atoms, 700 k-points, spin-polarised): 37 to 44 s each on 16 vCPUs (AMD EPYC), summing to 2.0 min.", "Together these used 36 vCPU-minutes."]}}